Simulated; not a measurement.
{"material": "Cu₂Sb on AlGaN₂(0001)", "family": "contacts to nitride semiconductors", "design": {"semiconductor": "AlGaN2", "face": "(0001)", "contact": "Cu2Sb"}, "name": "Cu₂Sb on AlGaN₂(0001)", "semiconductor": "AlGaN2", "semiconductor_face": "(0001)", "contact": "Cu2Sb", "contact_structure": "relaxed from COD 9008317", "contact_space_group": "P4/nmm", "spin": "none, so any magnetic order is left out", "terminating_element": null, "segregated_element": null, "method": "Periodic cells of alternating semiconductor and contact, each with two interfaces and its own orientation of the contact, which takes the strain. The learned potential PET-MAD chose each cell's endings and arrangement. Our DFT code then relaxed all but the semiconductor's middle in r²SCAN (PAW, 480 eV). A barrier joins r²SCAN's Fermi level to the bulk's HSE06 band edges through the electrostatic potential in that middle, with spin–orbit coupling in the valence edge. It is the named face's, and the interface energy is the mean of that face's and the opposite one's. The interface energy is against the bulk semiconductor and the strained contact, whose strain energy is the learned potential's, at the chemical potentials given, which are in the middle of any range that is left free, and against the pure element for any added atoms. That with no reservoir has each cell at the potentials that favour it least, of those that the two crystals allow with the difference between the two mixed elements held as given. A relaxation has settled once its forces are under 0.12 eV/Å and the next step promises under 0.03 eV, or once they are under 0.35 eV/Å and two steps have gained under 0.03 eV.", "check_against_measurements": {"summary": "This method failed its comparison with measurements on such contacts. Against published electron barriers of 13 contacts on GaN and AlN, it was 1.16 eV off (root mean square), though studies of n-type and p-type layers differ by more than that among themselves. Within one study, the difference between two contacts was 1.00 eV off, which is worse than the 0.42 eV of predicting none. AlGaN₂, BN, most compounds and interface energies are unchecked. That comparison came before the search was made to favour stoichiometric faces, and a rerun of most of its cases was still worse than predicting none. The calculated gaps of GaN and AlN are 3.15 and 5.61 eV, against a measured 3.43 (Liu et al., MRS Proceedings) and 6.02 (Physical Review B 82, 075208, 2010). So these values are this method's, and aren't known to be a real contact's.", "properties": {}}, "notes": ["across this face the ordered alloy is a stack of pure planes, and each face is tried with only three of its four endings, so which parent compound's layer the contact meets, and a surplus of up to a plane, needn't be a preference", "on this polar face the barrier is rough, as the potential's slope in the semiconductor's middle is followed in a straight line to the face", "every interface is clean and at 0 K; the search lets the outer 3 to 4 Å of each crystal mix, which for a reactive metal can take up most or all of the contact, as that may be only 11 Å thick", "the search is short and can miss the lowest arrangement, and the barriers have no image lowering or band bending", "the k-mesh is shifted to leave out the zone's centre, so states at a band's very edge aren't sampled; a negative barrier means that the Fermi level lies in the band, and its size is rough", "VASP supplied the band edges' small steps from the k-mesh to the true extrema, and the spin–orbit shift", "the two mixed elements' chemical potentials differ as the energies of formation of AlN and GaN do, or as nearly as the contact allows", "in choosing the cells, any more or less N than a stoichiometric face has was priced at whichever end of the semiconductor's range of chemical potentials favours it least", "AlGaN₂ is an ordered crystal, which stands for the alloy with equal parts", "the search could add or remove outer atoms, so the element that meets the contact needn't be the one that usually ends this face"], "electron_barrier_eV": 1.68, "hole_barrier_eV": 2.5, "hse06_band_gap_eV": 4.18, "interface_energy_J_per_m2": 1.42, "interface_energy_with_no_reservoir_J_per_m2": 1.42, "values_are": "means over the cells", "cells_without_a_result": 0, "barrier_standard_error_eV": 0.16, "barrier_standard_error_is": "from the 0.27 eV by which such a contact's cells usually scatter", "chemical_potentials_against_the_elements_eV": {"Al": -2.6, "Ga": -0.65, "N": -0.65, "Cu": 0.03, "Sb": 0.03}, "cells": [{"contact_face": "(110)", "contact_strains_percent": [4.0, -3.8], "area_angstrom2": 34.3, "formula": "Al16Cu18Ga20N36Sb10", "electron_barrier_eV": 1.95, "hole_barrier_eV": 2.23, "interface_energy_J_per_m2": 1.38, "rough_electron_barrier_at_the_opposite_face_eV": 2.24, "k_mesh": [6, 4, 1], "largest_force_eV_per_angstrom": 0.105, "relaxation_settled": true, "thickest_mixed_layer_angstrom": 0.0, "contact_atoms": 28, "contact_atoms_over_3.6_angstrom_from_the_semiconductors": 20, "structure_from_the_learned_potential": {"lattice_angstrom": [[0.0, 5.448, 0.0], [-6.291, 0.0, 0.0], [-3.129, -1.035, 37.066]], "species": ["Cu", "Cu", "Sb", "Sb", "Cu", "Cu", "Sb", "Sb", "Cu", "Cu", "N", "N", "N", "N", "Ga", "Ga", "Ga", "Ga", "N", "N", "N", "N", "Al", "Al", "Al", "Al", "N", "N", "N", "N", "Ga", "Ga", "Ga", "Ga", "N", "N", "N", "N", "Al", "Al", "Al", "Al", "N", "N", "N", "N", "Ga", "Ga", "Ga", "Ga", "N", "N", "N", "N", "Al", "Al", "Al", "Al", "N", "N", "N", "N", "Ga", "Ga", "Ga", "Ga", "N", "N", "N", "N", "Al", "Al", "Al", "Al", "N", "N", "N", "N", "Ga", "Ga", "Ga", "Ga", "Sb", "Sb", "Cu", "Cu", "Cu", "Cu", "Sb", "Sb", "Cu", "Cu", "Cu", "Cu", "Sb", "Sb", "Cu", "Cu", "Cu", "Cu"], "cartesian_positions_angstrom": [[-0.612, 0.019, -15.602], [-4.088, 2.746, -15.598], [-4.211, 0.02, -15.385], [-0.497, 2.742, -15.383], [-2.359, 1.385, -14.111], [-2.35, 4.113, -14.11], [-0.152, 0.01, -12.603], [-4.563, 2.737, -12.602], [-1.052, 2.741, -12.498], [-3.661, 0.018, -12.498], [-1.526, 2.722, -10.557], [-3.195, -0.002, -10.556], [-0.046, 0.001, -10.468], [-4.675, 2.725, -10.467], [-1.646, 4.514, -9.884], [-3.074, 1.79, -9.884], [-6.291, 1.837, -9.83], [-4.72, 4.561, -9.829], [-3.133, 1.815, -7.908], [-1.585, 4.539, -7.909], [-6.281, 1.815, -7.886], [-4.728, 4.539, -7.885], [-3.147, 0.004, -7.318], [-1.571, 2.727, -7.318], [-4.705, 2.719, -7.317], [-0.013, 5.443, -7.317], [-3.148, 5.449, -5.428], [-4.716, 2.723, -5.429], [-0.005, -0.001, -5.429], [-1.572, 2.725, -5.428], [-4.721, 4.54, -4.76], [-6.29, 1.816, -4.76], [-1.576, 4.54, -4.758], [-3.144, 1.816, -4.758], [-4.718, 4.54, -2.798], [-6.291, 1.816, -2.798], [-1.573, 4.54, -2.798], [-3.145, 1.816, -2.798], [-3.145, 5.448, -2.226], [-4.718, 2.724, -2.226], [0.0, 0.0, -2.226], [-1.573, 2.724, -2.226], [-3.145, 5.448, -0.334], [-4.718, 2.724, -0.334], [0.0, 0.0, -0.334], [-1.573, 2.724, -0.334], [-4.718, 4.54, 0.334], [-6.291, 1.816, 0.334], [-1.573, 4.54, 0.334], [-3.145, 1.816, 0.334], [-4.718, 4.54, 2.3], [-6.291, 1.816, 2.3], [-1.573, 4.54, 2.3], [-3.145, 1.816, 2.3], [-3.145, 5.448, 2.872], [-4.718, 2.724, 2.872], [0.0, 0.0, 2.872], [-1.573, 2.724, 2.872], [-3.146, 5.448, 4.771], [-4.723, 2.725, 4.774], [0.002, 0.001, 4.773], [-1.574, 2.724, 4.771], [-4.716, 4.541, 5.427], [-6.294, 1.817, 5.428], [-1.572, 4.541, 5.419], [-3.148, 1.817, 5.419], [-3.15, 1.818, 7.39], [-1.567, 4.542, 7.391], [-4.709, 4.539, 7.41], [-0.009, 1.815, 7.41], [-3.129, 0.008, 7.951], [-1.588, 2.732, 7.952], [-6.29, 5.441, 7.95], [-4.719, 2.717, 7.949], [-3.104, 0.017, 9.857], [-1.617, 2.74, 9.86], [-4.734, 2.709, 9.866], [-6.276, 5.433, 9.869], [-4.69, 4.54, 10.475], [-0.029, 1.817, 10.478], [-1.555, 4.536, 10.578], [-3.167, 1.812, 10.58], [-3.784, 4.42, 12.996], [-0.896, 1.703, 13.005], [-3.591, 1.709, 13.164], [-1.092, 4.438, 13.166], [-5.486, 0.349, 14.519], [-5.485, 3.074, 14.519], [-3.593, 1.706, 15.941], [-1.082, 4.434, 15.942], [-3.772, 4.432, 15.875], [-0.899, 1.711, 15.888], [-5.481, 0.344, 17.314], [-5.482, 3.069, 17.316], [-1.07, 1.708, 18.732], [-3.603, 4.429, 18.727], [-0.88, 4.431, 18.75], [-3.79, 1.703, 18.752], [-5.48, 3.07, 20.168], [-5.482, 0.344, 20.169]]}, "structure_relaxed_in_r2scan": {"lattice_angstrom": [[0.0, 5.448, 0.0], [-6.291, 0.0, 0.0], [-3.127, -1.031, 37.02]], "species": ["Cu", "Cu", "Sb", "Sb", "Cu", "Cu", "Sb", "Sb", "Cu", "Cu", "N", "N", "N", "N", "Ga", "Ga", "Ga", "Ga", "N", "N", "N", "N", "Al", "Al", "Al", "Al", "N", "N", "N", "N", "Ga", "Ga", "Ga", "Ga", "N", "N", "N", "N", "Al", "Al", "Al", "Al", "N", "N", "N", "N", "Ga", "Ga", "Ga", "Ga", "N", "N", "N", "N", "Al", "Al", "Al", "Al", "N", "N", "N", "N", "Ga", "Ga", "Ga", "Ga", "N", "N", "N", "N", "Al", "Al", "Al", "Al", "N", "N", "N", "N", "Ga", "Ga", "Ga", "Ga", "Sb", "Sb", "Cu", "Cu", "Cu", "Cu", "Sb", "Sb", "Cu", "Cu", "Cu", "Cu", "Sb", "Sb", "Cu", "Cu", "Cu", "Cu"], "cartesian_positions_angstrom": [[-0.637, 0.021, -15.566], [-4.074, 2.745, -15.563], [-4.203, 0.019, -15.312], [-0.508, 2.743, -15.308], [-2.362, 1.384, -14.034], [-2.35, 4.11, -14.034], [-0.217, 0.022, -12.635], [-4.498, 2.746, -12.635], [-1.061, 2.74, -12.443], [-3.656, 0.016, -12.443], [-1.518, 2.723, -10.512], [-3.198, -0.001, -10.512], [-0.057, -0.0, -10.48], [-4.659, 2.724, -10.48], [-1.645, 4.518, -9.878], [-3.072, 1.794, -9.877], [-6.273, 1.83, -9.843], [-4.734, 4.554, -9.843], [-3.132, 1.815, -7.892], [-1.585, 4.539, -7.892], [-6.276, 1.813, -7.882], [-4.732, 4.537, -7.882], [-3.15, 0.002, -7.321], [-1.567, 2.726, -7.321], [-4.705, 2.72, -7.318], [-0.013, 5.444, -7.318], [-3.149, 5.449, -5.422], [-4.714, 2.724, -5.42], [-0.004, 0.0, -5.42], [-1.569, 2.725, -5.422], [-4.72, 4.541, -4.762], [-6.288, 1.817, -4.762], [-1.576, 4.54, -4.762], [-3.142, 1.816, -4.762], [-4.718, 4.54, -2.798], [-6.291, 1.816, -2.798], [-1.573, 4.54, -2.798], [-3.145, 1.816, -2.798], [-3.145, 5.448, -2.226], [-4.718, 2.724, -2.226], [0.0, 0.0, -2.226], [-1.573, 2.724, -2.226], [-3.145, 5.448, -0.334], [-4.718, 2.724, -0.334], [0.0, 0.0, -0.334], [-1.573, 2.724, -0.334], [-4.718, 4.54, 0.334], [-6.291, 1.816, 0.334], [-1.573, 4.54, 0.334], [-3.145, 1.816, 0.334], [-4.718, 4.54, 2.3], [-6.291, 1.816, 2.3], [-1.573, 4.54, 2.3], [-3.145, 1.816, 2.3], [-3.145, 5.448, 2.872], [-4.718, 2.724, 2.872], [0.0, 0.0, 2.872], [-1.573, 2.724, 2.872], [-3.143, 5.449, 4.764], [-4.722, 2.726, 4.767], [0.005, 0.002, 4.767], [-1.574, 2.725, 4.764], [-4.713, 4.542, 5.435], [-6.295, 1.818, 5.435], [-1.569, 4.541, 5.427], [-3.148, 1.818, 5.427], [-3.154, 1.817, 7.381], [-1.562, 4.541, 7.382], [-4.704, 4.541, 7.4], [-0.012, 1.818, 7.4], [-3.121, 0.009, 7.973], [-1.595, 2.733, 7.974], [-6.284, 5.443, 7.966], [-4.722, 2.719, 7.966], [-3.085, 0.014, 9.859], [-1.629, 2.737, 9.861], [-4.746, 2.715, 9.864], [-6.258, 5.44, 9.865], [-4.674, 4.543, 10.489], [-0.04, 1.82, 10.491], [-1.533, 4.532, 10.622], [-3.182, 1.808, 10.627], [-3.765, 4.431, 13.013], [-0.929, 1.709, 13.021], [-3.622, 1.718, 13.124], [-1.071, 4.442, 13.123], [-5.493, 0.352, 14.501], [-5.484, 3.073, 14.502], [-3.593, 1.707, 15.874], [-1.081, 4.431, 15.879], [-3.81, 4.435, 15.926], [-0.865, 1.712, 15.943], [-5.482, 0.347, 17.311], [-5.475, 3.071, 17.311], [-1.079, 1.713, 18.757], [-3.593, 4.437, 18.755], [-0.85, 4.434, 18.733], [-3.821, 1.71, 18.736], [-5.479, 3.074, 20.162], [-5.484, 0.35, 20.162]]}}, {"contact_face": "(101)", "contact_strains_percent": [3.9, -0.6], "area_angstrom2": 60.0, "formula": "Al28Cu29Ga35N63Sb16", "electron_barrier_eV": 1.5, "hole_barrier_eV": 2.68, "interface_energy_J_per_m2": 1.45, "rough_electron_barrier_at_the_opposite_face_eV": 2.53, "k_mesh": [4, 4, 1], "largest_force_eV_per_angstrom": 0.097, "relaxation_settled": true, "thickest_mixed_layer_angstrom": 0.0, "contact_atoms": 45, "contact_atoms_over_3.6_angstrom_from_the_semiconductors": 31, "structure_from_the_learned_potential": {"lattice_angstrom": [[-1.573, 8.172, 0.0], [-6.291, -5.448, 0.0], [-0.023, -4.841, 36.261]], "species": ["Cu", "Cu", "Cu", "Sb", "Sb", "Sb", "Sb", "Cu", "Cu", "Cu", "Cu", "N", "N", "N", "N", "N", "N", "N", "Ga", "Ga", "Ga", "Ga", "Ga", "Ga", "Ga", "N", "N", "N", "N", "N", "N", "N", "Al", "Al", "Al", "Al", "Al", "Al", "Al", "N", "N", "N", "N", "N", "N", "N", "Ga", "Ga", "Ga", "Ga", "Ga", "Ga", "Ga", "N", "N", "N", "N", "N", "N", "N", "Al", "Al", "Al", "Al", "Al", "Al", "Al", "N", "N", "N", "N", "N", "N", "N", "Ga", "Ga", "Ga", "Ga", "Ga", "Ga", "Ga", "N", "N", "N", "N", "N", "N", "N", "Al", "Al", "Al", "Al", "Al", "Al", "Al", "N", "N", "N", "N", "N", "N", "N", "Ga", "Ga", "Ga", "Ga", "Ga", "Ga", "Ga", "N", "N", "N", "N", "N", "N", "N", "Al", "Al", "Al", "Al", "Al", "Al", "Al", "N", "N", "N", "N", "N", "N", "N", "Ga", "Ga", "Ga", "Ga", "Ga", "Ga", "Ga", "Sb", "Sb", "Cu", "Sb", "Sb", "Cu", "Cu", "Cu", "Cu", "Cu", "Cu", "Cu", "Sb", "Sb", "Sb", "Sb", "Cu", "Cu", "Cu", "Cu", "Cu", "Cu", "Cu", "Cu", "Sb", "Sb", "Sb", "Sb", "Cu", "Cu", "Cu", "Cu", "Cu", "Cu"], "cartesian_positions_angstrom": [[-2.15, 0.565, -14.464], [-6.261, 1.668, -14.036], [-2.992, 4.144, -14.135], [-3.225, -1.87, -13.757], [-6.517, -0.502, -12.703], [-4.249, 2.449, -12.673], [-6.407, -5.06, -12.677], [-1.585, 2.653, -12.502], [-2.714, 5.735, -12.349], [-5.213, -2.77, -12.43], [-2.961, 0.244, -12.282], [-6.306, -0.038, -10.587], [-4.692, 2.727, -10.572], [-3.117, 5.473, -10.483], [-0.013, 0.013, -10.525], [-4.746, -2.74, -10.511], [-1.582, 2.716, -10.486], [-3.153, 0.01, -10.401], [-4.718, 4.574, -9.935], [-6.287, 1.804, -9.94], [-4.711, -0.936, -9.876], [-1.598, 4.514, -9.829], [-1.585, -0.911, -9.822], [-3.122, 1.819, -9.793], [-6.3, -3.606, -9.813], [-6.288, 1.81, -7.961], [-4.718, 4.536, -7.934], [-1.564, 4.538, -7.878], [-4.727, -0.909, -7.9], [-1.566, -0.906, -7.869], [-3.15, 1.828, -7.854], [-6.294, -3.641, -7.866], [-4.712, -2.726, -7.329], [-3.15, 5.442, -7.325], [-3.152, -0.002, -7.316], [-4.727, 2.734, -7.33], [-6.286, 0.002, -7.324], [-7.857, 2.716, -7.316], [-1.57, 2.725, -7.292], [-4.716, -2.723, -5.432], [-6.291, 0.006, -5.432], [-3.148, -0.0, -5.423], [-4.728, 2.727, -5.435], [0.006, -0.005, -5.426], [-1.572, 2.725, -5.409], [-3.15, 5.444, -5.43], [-6.286, -3.634, -4.76], [-1.573, 4.545, -4.759], [-4.72, -0.908, -4.762], [-6.29, 1.816, -4.755], [-1.574, -0.91, -4.763], [-3.151, 1.817, -4.761], [-4.72, 4.541, -4.76], [-6.291, -3.632, -2.798], [-1.573, 4.54, -2.798], [-4.718, -0.908, -2.798], [-6.291, 1.816, -2.798], [-1.573, -0.908, -2.798], [-3.145, 1.816, -2.798], [-4.718, 4.54, -2.798], [-4.718, -2.724, -2.226], [-6.291, 0.0, -2.226], [-3.145, 0.0, -2.226], [-4.718, 2.724, -2.226], [0.0, 0.0, -2.226], [-1.573, 2.724, -2.226], [-3.145, 5.448, -2.226], [-4.718, -2.724, -0.334], [-6.291, 0.0, -0.334], [-3.145, 0.0, -0.334], [-4.718, 2.724, -0.334], [0.0, 0.0, -0.334], [-1.573, 2.724, -0.334], [-3.145, 5.448, -0.334], [-6.291, -3.632, 0.334], [-1.573, 4.54, 0.334], [-4.718, -0.908, 0.334], [-6.291, 1.816, 0.334], [-1.573, -0.908, 0.334], [-3.145, 1.816, 0.334], [-4.718, 4.54, 0.334], [-6.291, -3.632, 2.3], [-1.573, 4.54, 2.3], [-4.718, -0.908, 2.3], [-6.291, 1.816, 2.3], [-1.573, -0.908, 2.3], [-3.145, 1.816, 2.3], [-4.718, 4.54, 2.3], [-4.718, -2.724, 2.872], [-6.291, 0.0, 2.872], [-3.145, 0.0, 2.872], [-4.718, 2.724, 2.872], [0.0, 0.0, 2.872], [-1.573, 2.724, 2.872], [-3.145, 5.448, 2.872], [-4.722, -2.721, 4.77], [-6.294, -0.002, 4.774], [-3.147, -0.0, 4.775], [-4.717, 2.726, 4.774], [-0.002, 0.002, 4.776], [-1.576, 2.724, 4.772], [-3.145, 5.452, 4.775], [-6.293, -3.627, 5.419], [-1.576, 4.538, 5.423], [-4.72, -0.907, 5.422], [-6.29, 1.815, 5.417], [-1.574, -0.905, 5.426], [-3.145, 1.815, 5.423], [-4.722, 4.547, 5.416], [-4.725, 4.556, 7.389], [-4.719, -0.905, 7.4], [-6.29, -3.628, 7.396], [-1.578, 4.529, 7.403], [-1.57, -0.904, 7.415], [-3.148, 1.81, 7.407], [-6.282, 1.813, 7.399], [0.016, 0.008, 7.928], [-4.713, 2.745, 7.928], [-6.296, -0.009, 7.944], [-3.154, -0.004, 7.959], [-1.575, 2.712, 7.956], [-3.148, 5.442, 7.947], [-4.725, -2.714, 7.958], [0.049, 0.012, 9.844], [-4.698, 2.78, 9.832], [-3.149, 5.445, 9.859], [-3.159, -0.02, 9.896], [-6.311, -0.014, 9.854], [-4.746, -2.703, 9.869], [-1.588, 2.684, 9.881], [-6.24, 1.811, 10.439], [-1.541, -0.911, 10.435], [-3.171, 1.807, 10.507], [-6.29, -3.633, 10.556], [-4.733, 4.584, 10.567], [-1.592, 4.523, 10.543], [-4.757, -0.909, 10.591], [-4.78, 1.238, 12.814], [-0.875, -0.467, 13.002], [-6.24, -3.502, 13.105], [-1.606, 4.03, 13.134], [-5.127, 4.951, 13.215], [-5.262, -1.232, 13.224], [-6.355, 2.864, 14.119], [-2.39, 1.619, 13.772], [-3.073, -0.851, 14.427], [-7.103, 0.52, 14.611], [-4.684, 1.205, 15.466], [-0.752, -0.157, 15.543], [-3.11, 5.47, 16.104], [-5.47, -1.302, 16.18], [-2.249, 1.925, 16.366], [-6.206, 3.214, 16.646], [-3.007, -0.541, 16.966], [-6.969, 0.761, 17.237], [-1.414, 3.89, 17.849], [-3.772, -2.789, 17.806], [-4.554, 1.333, 17.969], [-0.665, 0.121, 17.965], [-5.317, -0.944, 18.923], [-2.912, 5.944, 18.7], [-3.818, 3.524, 19.268], [-6.159, -3.391, 19.605], [-2.784, -0.106, 19.618], [-6.816, 1.038, 19.952], [-3.668, -2.522, 20.347], [-1.466, 3.964, 20.438], [-2.313, 1.736, 21.545], [-6.089, 3.36, 21.127], [-5.56, -0.866, 21.575], [-2.786, 6.054, 21.236]]}, "structure_relaxed_in_r2scan": {"lattice_angstrom": [[-1.573, 8.172, 0.0], [-6.291, -5.448, 0.0], [-0.036, -4.828, 36.22]], "species": ["Cu", "Cu", "Cu", "Sb", "Sb", "Sb", "Sb", "Cu", "Cu", "Cu", "Cu", "N", "N", "N", "N", "N", "N", "N", "Ga", "Ga", "Ga", "Ga", "Ga", "Ga", "Ga", "N", "N", "N", "N", "N", "N", "N", "Al", "Al", "Al", "Al", "Al", "Al", "Al", "N", "N", "N", "N", "N", "N", "N", "Ga", "Ga", "Ga", "Ga", "Ga", "Ga", "Ga", "N", "N", "N", "N", "N", "N", "N", "Al", "Al", "Al", "Al", "Al", "Al", "Al", "N", "N", "N", "N", "N", "N", "N", "Ga", "Ga", "Ga", "Ga", "Ga", "Ga", "Ga", "N", "N", "N", "N", "N", "N", "N", "Al", "Al", "Al", "Al", "Al", "Al", "Al", "N", "N", "N", "N", "N", "N", "N", "Ga", "Ga", "Ga", "Ga", "Ga", "Ga", "Ga", "N", "N", "N", "N", "N", "N", "N", "Al", "Al", "Al", "Al", "Al", "Al", "Al", "N", "N", "N", "N", "N", "N", "N", "Ga", "Ga", "Ga", "Ga", "Ga", "Ga", "Ga", "Sb", "Sb", "Cu", "Sb", "Sb", "Cu", "Cu", "Cu", "Cu", "Cu", "Cu", "Cu", "Sb", "Sb", "Sb", "Sb", "Cu", "Cu", "Cu", "Cu", "Cu", "Cu", "Cu", "Cu", "Sb", "Sb", "Sb", "Sb", "Cu", "Cu", "Cu", "Cu", "Cu", "Cu"], "cartesian_positions_angstrom": [[-2.177, 0.673, -14.421], [-6.31, 1.645, -14.048], [-2.96, 4.161, -14.085], [-3.281, -1.807, -13.754], [-6.572, -0.523, -12.716], [-4.243, 2.388, -12.69], [-6.387, -5.054, -12.654], [-1.586, 2.617, -12.476], [-2.757, 5.829, -12.35], [-5.21, -2.762, -12.412], [-2.853, 0.232, -12.228], [-6.311, -0.043, -10.579], [-4.684, 2.716, -10.58], [-3.117, 5.476, -10.474], [-0.004, 0.017, -10.487], [-4.744, -2.737, -10.485], [-1.581, 2.714, -10.458], [-3.143, 0.009, -10.354], [-4.715, 4.568, -9.951], [-6.281, 1.798, -9.947], [-4.714, -0.932, -9.882], [-1.598, 4.517, -9.835], [-1.576, -0.914, -9.808], [-3.125, 1.823, -9.788], [-6.297, -3.607, -9.807], [-6.284, 1.81, -7.949], [-4.717, 4.537, -7.927], [-1.566, 4.539, -7.868], [-4.729, -0.909, -7.889], [-1.564, -0.908, -7.847], [-3.151, 1.831, -7.84], [-6.295, -3.639, -7.849], [-4.711, -2.725, -7.333], [-3.15, 5.439, -7.324], [-3.152, -0.001, -7.321], [-4.728, 2.736, -7.33], [-6.287, 0.002, -7.326], [-7.853, 2.715, -7.317], [-1.57, 2.728, -7.293], [-4.714, -2.723, -5.426], [-6.29, 0.005, -5.423], [-3.147, -0.0, -5.418], [-4.726, 2.726, -5.426], [0.007, -0.005, -5.418], [-1.571, 2.725, -5.402], [-3.149, 5.443, -5.421], [-6.285, -3.634, -4.766], [-1.572, 4.544, -4.764], [-4.719, -0.909, -4.767], [-6.289, 1.815, -4.759], [-1.573, -0.91, -4.77], [-3.151, 1.817, -4.767], [-4.72, 4.54, -4.764], [-6.291, -3.632, -2.798], [-1.573, 4.54, -2.798], [-4.718, -0.908, -2.798], [-6.291, 1.816, -2.798], [-1.573, -0.908, -2.798], [-3.145, 1.816, -2.798], [-4.718, 4.54, -2.798], [-4.718, -2.724, -2.226], [-6.291, 0.0, -2.226], [-3.145, 0.0, -2.226], [-4.718, 2.724, -2.226], [0.0, 0.0, -2.226], [-1.573, 2.724, -2.226], [-3.145, 5.448, -2.226], [-4.718, -2.724, -0.334], [-6.291, 0.0, -0.334], [-3.145, 0.0, -0.334], [-4.718, 2.724, -0.334], [0.0, 0.0, -0.334], [-1.573, 2.724, -0.334], [-3.145, 5.448, -0.334], [-6.291, -3.632, 0.334], [-1.573, 4.54, 0.334], [-4.718, -0.908, 0.334], [-6.291, 1.816, 0.334], [-1.573, -0.908, 0.334], [-3.145, 1.816, 0.334], [-4.718, 4.54, 0.334], [-6.291, -3.632, 2.3], [-1.573, 4.54, 2.3], [-4.718, -0.908, 2.3], [-6.291, 1.816, 2.3], [-1.573, -0.908, 2.3], [-3.145, 1.816, 2.3], [-4.718, 4.54, 2.3], [-4.718, -2.724, 2.872], [-6.291, 0.0, 2.872], [-3.145, 0.0, 2.872], [-4.718, 2.724, 2.872], [0.0, 0.0, 2.872], [-1.573, 2.724, 2.872], [-3.145, 5.448, 2.872], [-4.721, -2.723, 4.766], [-6.293, -0.003, 4.769], [-3.145, -0.002, 4.769], [-4.717, 2.724, 4.77], [-0.001, -0.002, 4.772], [-1.576, 2.72, 4.768], [-3.146, 5.45, 4.77], [-6.292, -3.631, 5.426], [-1.576, 4.535, 5.429], [-4.718, -0.908, 5.43], [-6.289, 1.813, 5.426], [-1.575, -0.908, 5.435], [-3.147, 1.811, 5.432], [-4.722, 4.544, 5.424], [-4.726, 4.551, 7.382], [-4.72, -0.908, 7.392], [-6.294, -3.632, 7.388], [-1.581, 4.526, 7.392], [-1.573, -0.906, 7.408], [-3.151, 1.805, 7.401], [-6.283, 1.81, 7.391], [0.014, 0.003, 7.951], [-4.714, 2.742, 7.95], [-6.298, -0.015, 7.962], [-3.156, -0.009, 7.987], [-1.578, 2.708, 7.974], [-3.15, 5.44, 7.965], [-4.728, -2.718, 7.974], [0.048, -0.002, 9.846], [-4.7, 2.779, 9.843], [-3.15, 5.439, 9.858], [-3.156, -0.03, 9.91], [-6.314, -0.028, 9.851], [-4.75, -2.705, 9.862], [-1.592, 2.679, 9.875], [-6.241, 1.796, 10.467], [-1.536, -0.925, 10.476], [-3.172, 1.804, 10.538], [-6.293, -3.643, 10.582], [-4.742, 4.59, 10.586], [-1.595, 4.512, 10.56], [-4.761, -0.918, 10.637], [-4.834, 1.217, 12.815], [-0.908, -0.43, 13.017], [-6.267, -3.487, 13.035], [-1.64, 4.031, 13.147], [-5.142, 4.974, 13.214], [-5.278, -1.238, 13.159], [-6.372, 2.889, 14.071], [-2.436, 1.631, 13.714], [-3.092, -0.836, 14.491], [-7.082, 0.513, 14.619], [-4.684, 1.156, 15.481], [-0.728, -0.253, 15.555], [-3.105, 5.429, 16.088], [-5.474, -1.338, 16.158], [-2.22, 1.883, 16.318], [-6.202, 3.207, 16.603], [-3.022, -0.553, 17.004], [-6.948, 0.752, 17.203], [-1.41, 3.886, 17.834], [-3.773, -2.799, 17.804], [-4.537, 1.33, 17.978], [-0.643, 0.123, 17.951], [-5.266, -0.93, 18.887], [-2.913, 5.946, 18.694], [-3.776, 3.512, 19.289], [-6.127, -3.352, 19.554], [-2.733, -0.054, 19.6], [-6.775, 1.038, 19.888], [-3.615, -2.447, 20.319], [-1.442, 3.996, 20.439], [-2.418, 1.82, 21.498], [-6.076, 3.387, 21.018], [-5.554, -0.851, 21.625], [-2.733, 6.116, 21.234]]}}, {"contact_face": "(101)", "contact_strains_percent": [3.9, -0.6], "area_angstrom2": 60.0, "formula": "Al28Cu28Ga35N63Sb16", "electron_barrier_eV": 1.6, "hole_barrier_eV": 2.59, "interface_energy_J_per_m2": 1.43, "rough_electron_barrier_at_the_opposite_face_eV": 2.55, "k_mesh": [4, 4, 1], "largest_force_eV_per_angstrom": 0.07, "relaxation_settled": true, "thickest_mixed_layer_angstrom": 0.0, "contact_atoms": 44, "contact_atoms_over_3.6_angstrom_from_the_semiconductors": 30, "structure_from_the_learned_potential": {"lattice_angstrom": [[-1.573, 8.172, 0.0], [-6.291, -5.448, 0.0], [-2.294, -1.867, 36.085]], "species": ["Cu", "Cu", "Sb", "Sb", "Sb", "Sb", "Cu", "Cu", "Cu", "Cu", "N", "N", "N", "N", "N", "N", "N", "Ga", "Ga", "Ga", "Ga", "Ga", "Ga", "Ga", "N", "N", "N", "N", "N", "N", "N", "Al", "Al", "Al", "Al", "Al", "Al", "Al", "N", "N", "N", "N", "N", "N", "N", "Ga", "Ga", "Ga", "Ga", "Ga", "Ga", "Ga", "N", "N", "N", "N", "N", "N", "N", "Al", "Al", "Al", "Al", "Al", "Al", "Al", "N", "N", "N", "N", "N", "N", "N", "Ga", "Ga", "Ga", "Ga", "Ga", "Ga", "Ga", "N", "N", "N", "N", "N", "N", "N", "Al", "Al", "Al", "Al", "Al", "Al", "Al", "N", "N", "N", "N", "N", "N", "N", "Ga", "Ga", "Ga", "Ga", "Ga", "Ga", "Ga", "N", "N", "N", "N", "N", "N", "N", "Al", "Al", "Al", "Al", "Al", "Al", "Al", "N", "N", "N", "N", "N", "N", "N", "Ga", "Ga", "Ga", "Ga", "Ga", "Ga", "Ga", "Sb", "Sb", "Sb", "Sb", "Cu", "Cu", "Cu", "Cu", "Cu", "Cu", "Cu", "Cu", "Sb", "Sb", "Sb", "Sb", "Cu", "Cu", "Cu", "Cu", "Cu", "Cu", "Cu", "Cu", "Sb", "Sb", "Sb", "Sb", "Cu", "Cu", "Cu", "Cu", "Cu", "Cu"], "cartesian_positions_angstrom": [[-2.549, 5.229, -14.397], [-1.929, 1.092, -14.132], [-4.576, 0.882, -13.602], [-4.244, -2.827, -12.685], [-1.774, 7.756, -12.693], [-1.584, 3.188, -12.695], [-4.386, 3.147, -12.416], [-2.879, -0.553, -12.402], [-6.77, 0.046, -12.472], [-3.194, 5.432, -12.215], [-4.698, -2.742, -10.567], [-4.711, 2.747, -10.521], [-1.579, 2.75, -10.549], [-3.125, -0.026, -10.514], [-0.021, -0.01, -10.549], [-6.319, -0.006, -10.539], [-3.15, 5.449, -10.3], [-3.161, 1.793, -9.914], [-6.293, -3.634, -9.929], [-4.728, -0.886, -9.918], [-6.267, 1.809, -9.91], [-4.716, 4.515, -9.778], [-1.59, -0.899, -9.777], [-1.556, 4.558, -9.785], [-6.289, -3.632, -7.949], [-3.144, 1.814, -7.921], [-4.722, -0.912, -7.926], [-6.291, 1.816, -7.921], [-4.735, 4.539, -7.841], [-1.564, -0.895, -7.839], [-1.564, 4.526, -7.847], [-3.145, 5.447, -7.301], [-3.154, 0.004, -7.324], [-6.283, 0.002, -7.322], [-4.718, 2.714, -7.322], [-1.575, 2.708, -7.323], [-7.848, 2.73, -7.32], [-4.731, -2.715, -7.32], [-4.728, -2.72, -5.428], [-6.288, 0.004, -5.428], [-3.153, 0.001, -5.429], [-4.718, 2.718, -5.427], [0.007, 0.007, -5.428], [-1.572, 2.715, -5.43], [-3.146, 5.448, -5.412], [-6.292, -3.631, -4.754], [-1.57, 4.537, -4.764], [-4.72, -0.906, -4.758], [-6.29, 1.817, -4.758], [-1.573, -0.904, -4.765], [-3.147, 1.814, -4.759], [-4.723, 4.539, -4.764], [-6.291, -3.632, -2.798], [-1.573, 4.54, -2.798], [-4.718, -0.908, -2.798], [-6.291, 1.816, -2.798], [-1.573, -0.908, -2.798], [-3.145, 1.816, -2.798], [-4.718, 4.54, -2.798], [-4.718, -2.724, -2.226], [-6.291, 0.0, -2.226], [-3.145, 0.0, -2.226], [-4.718, 2.724, -2.226], [0.0, 0.0, -2.226], [-1.573, 2.724, -2.226], [-3.145, 5.448, -2.226], [-4.718, -2.724, -0.334], [-6.291, 0.0, -0.334], [-3.145, 0.0, -0.334], [-4.718, 2.724, -0.334], [0.0, 0.0, -0.334], [-1.573, 2.724, -0.334], [-3.145, 5.448, -0.334], [-6.291, -3.632, 0.334], [-1.573, 4.54, 0.334], [-4.718, -0.908, 0.334], [-6.291, 1.816, 0.334], [-1.573, -0.908, 0.334], [-3.145, 1.816, 0.334], [-4.718, 4.54, 0.334], [-6.291, -3.632, 2.3], [-1.573, 4.54, 2.3], [-4.718, -0.908, 2.3], [-6.291, 1.816, 2.3], [-1.573, -0.908, 2.3], [-3.145, 1.816, 2.3], [-4.718, 4.54, 2.3], [-4.718, -2.724, 2.872], [-6.291, 0.0, 2.872], [-3.145, 0.0, 2.872], [-4.718, 2.724, 2.872], [0.0, 0.0, 2.872], [-1.573, 2.724, 2.872], [-3.145, 5.448, 2.872], [-4.714, -2.72, 4.771], [-6.292, -0.005, 4.774], [-3.151, 0.005, 4.773], [-4.716, 2.726, 4.773], [-0.0, 0.001, 4.775], [-1.579, 2.726, 4.773], [-3.144, 5.442, 4.777], [-6.292, -3.621, 5.408], [-1.57, 4.538, 5.432], [-4.718, -0.908, 5.428], [-6.284, 1.812, 5.412], [-1.581, -0.909, 5.408], [-3.148, 1.818, 5.431], [-4.72, 4.539, 5.428], [-3.152, 1.814, 7.416], [-4.721, 4.541, 7.412], [-4.716, -0.909, 7.411], [-1.582, -0.91, 7.383], [-1.564, 4.532, 7.423], [-6.292, -3.612, 7.378], [-6.278, 1.809, 7.386], [0.005, 0.011, 7.865], [-1.578, 2.706, 7.965], [-6.28, 0.004, 7.962], [-4.723, 2.728, 7.971], [-4.723, -2.722, 7.962], [-3.142, 5.449, 7.937], [-3.148, -0.002, 7.96], [0.002, 0.038, 9.724], [-4.741, 2.743, 9.898], [-1.592, 2.677, 9.9], [-4.729, -2.717, 9.889], [-6.27, 0.016, 9.898], [-3.119, 5.458, 9.849], [-3.149, -0.015, 9.886], [-6.337, 1.849, 10.51], [-6.279, -3.656, 10.518], [-1.568, 4.522, 10.471], [-1.537, -0.882, 10.435], [-4.711, -0.914, 10.583], [-4.698, 4.565, 10.562], [-3.192, 1.801, 10.603], [-1.057, 4.011, 13.058], [-0.106, -0.373, 12.723], [-3.75, 1.358, 13.217], [-4.622, 5.184, 13.136], [-4.741, -1.054, 13.143], [-5.652, -3.448, 13.454], [-6.259, 0.756, 13.982], [-5.418, 3.057, 14.412], [-2.545, 5.923, 14.55], [-1.665, 1.939, 14.651], [-0.837, 4.291, 15.673], [-1.52, 8.223, 15.298], [-3.401, 3.705, 16.153], [-2.474, -0.356, 16.102], [-6.063, 1.12, 16.543], [-5.336, -3.046, 16.197], [-2.305, 6.011, 17.188], [-1.488, 2.04, 17.2], [-3.82, 1.363, 17.792], [-4.756, 5.566, 17.712], [-7.703, 2.932, 17.782], [-6.937, -1.193, 18.165], [-2.097, -0.391, 18.821], [-3.043, 3.709, 18.724], [-5.561, 3.22, 19.318], [-4.648, -0.87, 19.358], [-1.883, 6.052, 19.879], [-1.032, 1.855, 19.852], [-4.423, 5.552, 20.271], [-3.604, 1.395, 20.321], [-5.97, 1.176, 21.245], [-5.14, -3.028, 21.288], [-1.804, -0.366, 21.529], [-2.55, 3.69, 21.089]]}, "structure_relaxed_in_r2scan": {"lattice_angstrom": [[-1.573, 8.172, 0.0], [-6.291, -5.448, 0.0], [-2.455, -1.868, 36.064]], "species": ["Cu", "Cu", "Sb", "Sb", "Sb", "Sb", "Cu", "Cu", "Cu", "Cu", "N", "N", "N", "N", "N", "N", "N", "Ga", "Ga", "Ga", "Ga", "Ga", "Ga", "Ga", "N", "N", "N", "N", "N", "N", "N", "Al", "Al", "Al", "Al", "Al", "Al", "Al", "N", "N", "N", "N", "N", "N", "N", "Ga", "Ga", "Ga", "Ga", "Ga", "Ga", "Ga", "N", "N", "N", "N", "N", "N", "N", "Al", "Al", "Al", "Al", "Al", "Al", "Al", "N", "N", "N", "N", "N", "N", "N", "Ga", "Ga", "Ga", "Ga", "Ga", "Ga", "Ga", "N", "N", "N", "N", "N", "N", "N", "Al", "Al", "Al", "Al", "Al", "Al", "Al", "N", "N", "N", "N", "N", "N", "N", "Ga", "Ga", "Ga", "Ga", "Ga", "Ga", "Ga", "N", "N", "N", "N", "N", "N", "N", "Al", "Al", "Al", "Al", "Al", "Al", "Al", "N", "N", "N", "N", "N", "N", "N", "Ga", "Ga", "Ga", "Ga", "Ga", "Ga", "Ga", "Sb", "Sb", "Sb", "Sb", "Cu", "Cu", "Cu", "Cu", "Cu", "Cu", "Cu", "Cu", "Sb", "Sb", "Sb", "Sb", "Cu", "Cu", "Cu", "Cu", "Cu", "Cu", "Cu", "Cu", "Sb", "Sb", "Sb", "Sb", "Cu", "Cu", "Cu", "Cu", "Cu", "Cu"], "cartesian_positions_angstrom": [[-2.106, 5.377, -14.336], [-1.915, 1.094, -14.143], [-4.5, 0.968, -13.594], [-4.341, -2.723, -12.645], [-1.781, 7.736, -12.706], [-1.474, 3.185, -12.682], [-4.541, 3.161, -12.327], [-2.862, -0.518, -12.368], [-6.666, 0.047, -12.462], [-3.243, 5.367, -12.307], [-4.711, -2.736, -10.517], [-4.725, 2.746, -10.444], [-1.576, 2.751, -10.54], [-3.13, -0.027, -10.473], [-0.025, -0.019, -10.551], [-6.313, 0.001, -10.506], [-3.157, 5.437, -10.359], [-3.161, 1.794, -9.916], [-6.3, -3.644, -9.917], [-4.733, -0.881, -9.894], [-6.28, 1.807, -9.895], [-4.715, 4.53, -9.775], [-1.59, -0.919, -9.796], [-1.567, 4.563, -9.804], [-6.297, -3.636, -7.933], [-3.144, 1.815, -7.91], [-4.727, -0.912, -7.9], [-6.302, 1.815, -7.9], [-4.735, 4.545, -7.83], [-1.565, -0.904, -7.843], [-1.573, 4.53, -7.85], [-3.148, 5.447, -7.298], [-3.153, 0.003, -7.33], [-6.291, 0.001, -7.321], [-4.722, 2.715, -7.328], [-1.58, 2.711, -7.325], [-7.857, 2.727, -7.316], [-4.735, -2.717, -7.316], [-4.73, -2.722, -5.418], [-6.292, 0.002, -5.42], [-3.151, -0.0, -5.425], [-4.719, 2.718, -5.424], [0.003, 0.005, -5.419], [-1.574, 2.716, -5.424], [-3.146, 5.447, -5.405], [-6.294, -3.632, -4.758], [-1.572, 4.536, -4.767], [-4.721, -0.906, -4.764], [-6.291, 1.816, -4.764], [-1.574, -0.905, -4.768], [-3.148, 1.813, -4.766], [-4.724, 4.537, -4.77], [-6.291, -3.632, -2.798], [-1.573, 4.54, -2.798], [-4.718, -0.908, -2.798], [-6.291, 1.816, -2.798], [-1.573, -0.908, -2.798], [-3.145, 1.816, -2.798], [-4.718, 4.54, -2.798], [-4.718, -2.724, -2.226], [-6.291, 0.0, -2.226], [-3.145, 0.0, -2.226], [-4.718, 2.724, -2.226], [0.0, 0.0, -2.226], [-1.573, 2.724, -2.226], [-3.145, 5.448, -2.226], [-4.718, -2.724, -0.334], [-6.291, 0.0, -0.334], [-3.145, 0.0, -0.334], [-4.718, 2.724, -0.334], [0.0, 0.0, -0.334], [-1.573, 2.724, -0.334], [-3.145, 5.448, -0.334], [-6.291, -3.632, 0.334], [-1.573, 4.54, 0.334], [-4.718, -0.908, 0.334], [-6.291, 1.816, 0.334], [-1.573, -0.908, 0.334], [-3.145, 1.816, 0.334], [-4.718, 4.54, 0.334], [-6.291, -3.632, 2.3], [-1.573, 4.54, 2.3], [-4.718, -0.908, 2.3], [-6.291, 1.816, 2.3], [-1.573, -0.908, 2.3], [-3.145, 1.816, 2.3], [-4.718, 4.54, 2.3], [-4.718, -2.724, 2.872], [-6.291, 0.0, 2.872], [-3.145, 0.0, 2.872], [-4.718, 2.724, 2.872], [0.0, 0.0, 2.872], [-1.573, 2.724, 2.872], [-3.145, 5.448, 2.872], [-4.707, -2.721, 4.765], [-6.286, -0.006, 4.768], [-3.144, 0.005, 4.768], [-4.71, 2.725, 4.767], [0.007, 0.001, 4.77], [-1.573, 2.726, 4.766], [-3.138, 5.442, 4.77], [-6.286, -3.62, 5.412], [-1.565, 4.536, 5.436], [-4.712, -0.908, 5.432], [-6.277, 1.811, 5.417], [-1.573, -0.911, 5.412], [-3.141, 1.818, 5.436], [-4.714, 4.539, 5.432], [-3.139, 1.817, 7.407], [-4.708, 4.541, 7.401], [-4.706, -0.908, 7.397], [-1.568, -0.913, 7.37], [-1.553, 4.528, 7.409], [-6.28, -3.611, 7.364], [-6.267, 1.809, 7.376], [0.016, 0.014, 7.878], [-1.561, 2.706, 7.99], [-6.271, 0.0, 7.974], [-4.711, 2.729, 7.983], [-4.712, -2.722, 7.973], [-3.126, 5.446, 7.954], [-3.134, -0.003, 7.964], [0.019, 0.041, 9.72], [-4.724, 2.743, 9.896], [-1.57, 2.677, 9.909], [-4.709, -2.718, 9.877], [-6.256, 0.005, 9.888], [-3.096, 5.449, 9.852], [-3.123, -0.013, 9.867], [-6.326, 1.84, 10.505], [-6.253, -3.658, 10.578], [-1.545, 4.514, 10.528], [-1.518, -0.886, 10.446], [-4.682, -0.909, 10.591], [-4.683, 4.57, 10.571], [-3.174, 1.796, 10.609], [-1.089, 4.012, 13.116], [-0.085, -0.424, 12.689], [-3.75, 1.319, 13.203], [-4.659, 5.173, 13.147], [-4.769, -1.065, 13.074], [-5.72, -3.469, 13.351], [-6.277, 0.714, 14.003], [-5.434, 3.029, 14.412], [-2.543, 5.921, 14.588], [-1.702, 1.995, 14.742], [-0.918, 4.307, 15.851], [-1.525, 8.271, 15.229], [-3.475, 3.643, 16.138], [-2.457, -0.347, 16.075], [-6.109, 1.14, 16.532], [-5.417, -3.062, 16.244], [-2.337, 5.986, 17.273], [-1.557, 2.048, 17.308], [-3.878, 1.312, 17.807], [-4.808, 5.645, 17.634], [-7.767, 2.928, 17.74], [-7.111, -1.277, 18.454], [-2.14, -0.39, 18.801], [-3.254, 3.742, 18.649], [-5.634, 3.142, 19.467], [-4.672, -0.884, 19.35], [-1.835, 6.174, 19.938], [-0.97, 1.753, 19.938], [-4.399, 5.546, 20.164], [-3.63, 1.375, 20.323], [-6.021, 1.451, 21.515], [-5.04, -3.205, 21.381], [-1.924, -0.44, 21.482], [-2.388, 3.714, 20.862]]}}], "run_times": ["structure search with the learned potential PET-MAD, 3 runs (100 to 171 atoms): 586 to 980 s each on 16 vCPUs (AMD EPYC).", "r²SCAN relaxation in our DFT code, 3 runs (100 to 171 atoms): 237 to 426 s each on 16 vCPUs (AMD EPYC, Intel Xeon).", "r²SCAN single point in our DFT code (100 atoms): 320 s on 16 vCPUs (AMD EPYC).", "r²SCAN single point in our DFT code, 2 runs (170 to 171 atoms): 283 to 330 s each on 16 vCPUs (AMD EPYC)."]}